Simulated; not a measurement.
{"formula": "La3Ir7Ga2", "space_group": "R-3m", "property": "Bader charges", "method": {"name": "r²SCAN, with Bader's analysis of the density", "program": "our DFT code", "known_error": "In our tests on over 100 crystals, our DFT code's and VASP's mean charges of an element differed by 0.01 e in the median, and by about 0.3 e at most, in perchlorates, where our DFT code's match a calculation with all the electrons."}, "notes": ["Sites are numbered by element in the order of the structure's list, and are given only where an element's atoms differ by 0.05 e or more.", "A Bader charge is not an oxidation state: in a salt it's usually smaller, and in an alloy it also counts how the atoms share the space.", "Our own script averages the atoms' charges, and gives any maximum of the density on a bond between two like atoms of a non-metal or metalloid to those atoms.", "Electrons between the atoms, as in an electride, count as an atom's unless the density has a maximum there.", "The values leave out spin–orbit coupling."], "values": {"mean_charges_e": {"La": 1.54, "Ir": -0.81, "Ga": 0.52}, "charges_of_unlike_sites_e": {"La1": 1.61, "La2": 1.51, "Ir1": -0.57, "Ir2": -0.85}, "mean_basin_volumes_Å3": {"La": 19.2, "Ir": 19.8, "Ga": 12.0}}, "structure": {"cell": {"a": 5.549, "c": 24.749}, "sites": [["La", "3a", 0, 0, 0], ["La", "6c", 0, 0, 0.1406], ["Ir", "3b", 0, 0, 0.5], ["Ir", "18h", 0.1646, 0.8354, 0.2527], ["Ga", "6c", 0, 0, 0.3353]], "relaxed_in": "r²SCAN", "starting_structure": "a calculated one from the Alexandria database"}, "ground_state": {"method": "r²SCAN", "program": "our DFT code", "energy_above_hull_meV_per_atom": 0, "magnetic_order": "none"}, "run_times": {"this_property": ["Our DFT code, r²SCAN single point with Bader charges (12 atoms, 450 k-points): 46 s on 4 vCPUs (AMD EPYC)."]}}